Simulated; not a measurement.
{"material": "amorphous Ge₀.₆Al₀.₄O₁.₃₁N₀.₃₃ on 4H-SiC", "family": "amorphous insulators on GaN and silicon carbide", "design": {"channel": "4H-SiC", "host": "Ge", "guest": "Al", "share": 0.4, "nitrogen": 0.2}, "what": "one periodic stack of amorphous Ge₀.₆Al₀.₄O₁.₃₁N₀.₃₃ and 4H-SiC(0001), with two interfaces", "formula": "Al17C120Ge26H24N17O64Si120", "method": "Quenched from the melt with the learned potential PET-MAD, and partly relaxed in r²SCAN with the channel's inner planes held. The barriers use this stack's line-up, HSE06 edges for the channel, and dielectric-dependent PBE0 edges for the vibrating glass. The channel is two mirrored halves, whose backs are capped with hydrogen and face each other across a gap.", "check_against_measurements": {"summary": "Barriers for holes were compared with 18 photoemission values from three groups, mostly of simple oxides on GaN. A change of insulator within one group's values was 0.63 eV off, against 1.03 eV for predicting no change, but among the metal oxides alone it was hardly better than predicting no change. Barriers for electrons failed the same check (1.6 eV off, no better than no change), and oxynitrides, the interface's own dipole and the other properties are unchecked.", "properties": {"barrier for holes": {"bar": "missed, with an error in a change of 0.63 eV, where 0.5 was allowed and predicting no change gives 1.03", "least_change_taken_as_resolved": "0.65 eV"}}, "failed": {"barrier for electrons": "an error in a change of 1.63 eV, against a bar of 0.50 and 1.60 for predicting no change"}}, "known_limit": "Against 12 measured cases on GaN and SiC, ten of this method's conduction edges were within about 0.8 eV, as often high as low. MgO's was about 3 eV too low, and that of an oxide of Al and Ti 1.5 eV too high. So a change in the barrier for electrons between insulators was no better than predicting none.", "caveats": ["By our own rule, a cell is partly crystallised if its cations' strongest Bragg peak is over half a perfect crystal's. Glassy ones have 0.15 to 0.4 of it, and some lie between.", "The hybrid's gaps of these glasses can miss those of real films by about 2 eV either way. Silica's is 9.9 eV against a measured 8.9 (Afanas'ev and Stesmans, 2000), and MgO's barriers on GaN are 2.3 eV for holes and 0.1 for electrons, against a measured 1.2 and 2.8 (Supardan and colleagues, 2019)."], "quench_ps": 14.1, "partly_crystallised": false, "strongest_bragg_peak_of_the_cations": 0.341, "barriers_ev": {"electrons": -0.045, "holes": 2.42}, "r2scan_gap_at_one_k_point_ev": 2.429, "largest_force_left_ev_angstrom": 0.174, "structure_from_learned_potential": {"lattice_angstrom": [[9.228, 5.328, 0.0], [-9.228, 5.328, 0.0], [0.0, 0.0, 45.085]], "sites_fractional": [["Si", 0.0033, 0.5044, 0.6081], ["Si", 0.1717, 0.8399, 0.6097], ["Si", 0.9958, 0.001, 0.6106], ["Si", 0.1651, 0.3357, 0.6101], ["Si", 0.3357, 0.6709, 0.6054], ["Si", 0.34, 0.1687, 0.6082], ["Si", 0.5039, 0.495, 0.6071], ["Si", 0.6664, 0.837, 0.6076], ["Si", 0.5005, 0.001, 0.608], ["Si", 0.6738, 0.3351, 0.6057], ["Si", 0.8331, 0.6708, 0.6084], ["Si", 0.8328, 0.1659, 0.6065], ["C", 0.1681, 0.671, 0.5937], ["C", 0.3359, 0.0026, 0.5935], ["C", 0.1688, 0.1683, 0.5967], ["C", 0.3353, 0.4999, 0.5949], ["C", 0.502, 0.8369, 0.593], ["C", 0.5037, 0.3313, 0.5927], ["C", 0.6659, 0.6681, 0.5942], ["C", 0.8338, 0.0009, 0.5933], ["C", 0.6677, 0.166, 0.5932], ["C", 0.8368, 0.5053, 0.5939], ["C", 0.0019, 0.8366, 0.5956], ["C", 0.9996, 0.3343, 0.594], ["Si", 0.1664, 0.6678, 0.5521], ["Si", 0.3335, 0.0003, 0.5521], ["Si", 0.1666, 0.1666, 0.5533], ["Si", 0.3334, 0.4994, 0.5524], ["Si", 0.5005, 0.8343, 0.5516], ["Si", 0.5003, 0.3325, 0.5514], ["Si", 0.6666, 0.6671, 0.5522], ["Si", 0.8337, 0.0001, 0.5519], ["Si", 0.6665, 0.1661, 0.5516], ["Si", 0.8343, 0.5015, 0.552], ["Si", 0.0005, 0.8342, 0.553], ["Si", 0.0, 0.3334, 0.5522], ["C", 0.1667, 0.5, 0.5381], ["C", 0.3333, 0.8333, 0.5381], ["C", 0.1667, 1.0, 0.5381], ["C", 0.3333, 0.3333, 0.5381], ["C", 0.5, 0.6667, 0.5381], ["C", 0.5, 0.1667, 0.5381], ["C", 0.6667, 0.5, 0.5381], ["C", 0.8333, 0.8333, 0.5381], ["C", 0.6667, 1.0, 0.5381], ["C", 0.8333, 0.3333, 0.5381], ["C", 0.0, 0.6667, 0.5381], ["C", 0.0, 0.1667, 0.5381], ["Si", 0.1667, 0.5, 0.4961], ["Si", 0.3333, 0.8333, 0.4961], ["Si", 0.1667, 1.0, 0.4961], ["Si", 0.3333, 0.3333, 0.4961], ["Si", 0.5, 0.6667, 0.4961], ["Si", 0.5, 0.1667, 0.4961], ["Si", 0.6667, 0.5, 0.4961], ["Si", 0.8333, 0.8333, 0.4961], ["Si", 0.6667, 1.0, 0.4961], ["Si", 0.8333, 0.3333, 0.4961], ["Si", 0.0, 0.6667, 0.4961], ["Si", 0.0, 0.1667, 0.4961], ["C", 0.1667, 0.6667, 0.4821], ["C", 0.3333, 0.0, 0.4821], ["C", 0.1667, 0.1667, 0.4821], ["C", 0.3333, 0.5, 0.4821], ["C", 0.5, 0.8333, 0.4821], ["C", 0.5, 0.3333, 0.4821], ["C", 0.6667, 0.6667, 0.4821], ["C", 0.8333, 0.0, 0.4821], ["C", 0.6667, 0.1667, 0.4821], ["C", 0.8333, 0.5, 0.4821], ["C", 0.0, 0.8333, 0.4821], ["C", 0.0, 0.3333, 0.4821], ["Si", 0.1667, 0.6667, 0.4403], ["Si", 0.3333, 0.0, 0.4403], ["Si", 0.1667, 0.1667, 0.4403], ["Si", 0.3333, 0.5, 0.4403], ["Si", 0.5, 0.8333, 0.4403], ["Si", 0.5, 0.3333, 0.4403], ["Si", 0.6667, 0.6667, 0.4403], ["Si", 0.8333, 0.0, 0.4403], ["Si", 0.6667, 0.1667, 0.4403], ["Si", 0.8333, 0.5, 0.4403], ["Si", 0.0, 0.8333, 0.4403], ["Si", 0.0, 0.3333, 0.4403], ["C", 1.0, 0.5, 0.4265], ["C", 0.1667, 0.8333, 0.4265], ["C", 0.0, 0.0, 0.4265], ["C", 0.1667, 0.3333, 0.4265], ["C", 0.3333, 0.6667, 0.4265], ["C", 0.3333, 0.1667, 0.4265], ["C", 0.5, 0.5, 0.4265], ["C", 0.6667, 0.8333, 0.4265], ["C", 0.5, 1.0, 0.4265], ["C", 0.6667, 0.3333, 0.4265], ["C", 0.8333, 0.6667, 0.4265], ["C", 0.8333, 0.1667, 0.4265], ["Si", 1.0, 0.5, 0.3844], ["Si", 0.1667, 0.8333, 0.3844], ["Si", 0.0, 0.0, 0.3844], ["Si", 0.1667, 0.3333, 0.3844], ["Si", 0.3333, 0.6667, 0.3844], ["Si", 0.3333, 0.1667, 0.3844], ["Si", 0.5, 0.5, 0.3844], ["Si", 0.6667, 0.8333, 0.3844], ["Si", 0.5, 1.0, 0.3844], ["Si", 0.6667, 0.3333, 0.3844], ["Si", 0.8333, 0.6667, 0.3844], ["Si", 0.8333, 0.1667, 0.3844], ["C", 0.1667, 0.6667, 0.3705], ["C", 0.3333, 0.0, 0.3705], ["C", 0.1667, 0.1667, 0.3705], ["C", 0.3333, 0.5, 0.3705], ["C", 0.5, 0.8333, 0.3705], ["C", 0.5, 0.3333, 0.3705], ["C", 0.6667, 0.6667, 0.3705], ["C", 0.8333, 0.0, 0.3705], ["C", 0.6667, 0.1667, 0.3705], ["C", 0.8333, 0.5, 0.3705], ["C", 0.0, 0.8333, 0.3705], ["C", 0.0, 0.3333, 0.3705], ["H", 0.1667, 0.6667, 0.3467], ["H", 0.3333, 0.0, 0.3467], ["H", 0.1667, 0.1667, 0.3467], ["H", 0.3333, 0.5, 0.3467], ["H", 0.5, 0.8333, 0.3467], ["H", 0.5, 0.3333, 0.3467], ["H", 0.6667, 0.6667, 0.3467], ["H", 0.8333, 0.0, 0.3467], ["H", 0.6667, 0.1667, 0.3467], ["H", 0.8333, 0.5, 0.3467], ["H", 0.0, 0.8333, 0.3467], ["H", 0.0, 0.3333, 0.3467], ["Si", 0.9966, 0.4988, 1.0], ["Si", 0.1673, 0.8377, 0.0004], ["Si", 0.9963, 0.0005, 0.0014], ["Si", 0.1665, 0.3358, 0.0014], ["Si", 0.3341, 0.6658, 0.9982], ["Si", 0.3308, 0.1724, 0.0003], ["Si", 0.5016, 0.5054, 0.9991], ["Si", 0.6695, 0.8391, 0.0008], ["Si", 0.5001, 0.0028, 0.0003], ["Si", 0.6655, 0.3357, 0.0005], ["Si", 0.8378, 0.6715, 0.9993], ["Si", 0.8366, 0.1705, 0.9977], ["C", 0.166, 0.6685, 0.0122], ["C", 0.3334, 0.0041, 0.014], ["C", 0.1648, 0.1683, 0.0145], ["C", 0.3335, 0.5015, 0.0144], ["C", 0.4987, 0.8347, 0.0135], ["C", 0.4992, 0.3361, 0.0136], ["C", 0.6702, 0.6708, 0.0135], ["C", 0.8339, 0.0053, 0.0149], ["C", 0.6683, 0.1689, 0.013], ["C", 0.8329, 0.5024, 0.0142], ["C", 0.0016, 0.8364, 0.0144], ["C", 0.9998, 0.3362, 0.014], ["Si", 0.1666, 0.6667, 0.0552], ["Si", 0.3333, 0.0008, 0.0559], ["Si", 0.1665, 0.167, 0.0562], ["Si", 0.3336, 0.5005, 0.0557], ["Si", 0.4996, 0.8333, 0.0555], ["Si", 0.4998, 0.3339, 0.0556], ["Si", 0.6674, 0.6672, 0.0554], ["Si", 0.8334, 0.0013, 0.0561], ["Si", 0.6674, 0.1669, 0.0553], ["Si", 0.8332, 0.5005, 0.0558], ["Si", 1.0, 0.8335, 0.0561], ["Si", 0.9995, 0.3335, 0.0558], ["C", 0.1667, 0.5, 0.0697], ["C", 0.3333, 0.8333, 0.0697], ["C", 0.1667, 1.0, 0.0697], ["C", 0.3333, 0.3333, 0.0697], ["C", 0.5, 0.6667, 0.0697], ["C", 0.5, 0.1667, 0.0697], ["C", 0.6667, 0.5, 0.0697], ["C", 0.8333, 0.8333, 0.0697], ["C", 0.6667, 1.0, 0.0697], ["C", 0.8333, 0.3333, 0.0697], ["C", 0.0, 0.6667, 0.0697], ["C", 0.0, 0.1667, 0.0697], ["Si", 0.1667, 0.5, 0.1117], ["Si", 0.3333, 0.8333, 0.1117], ["Si", 0.1667, 1.0, 0.1117], ["Si", 0.3333, 0.3333, 0.1117], ["Si", 0.5, 0.6667, 0.1117], ["Si", 0.5, 0.1667, 0.1117], ["Si", 0.6667, 0.5, 0.1117], ["Si", 0.8333, 0.8333, 0.1117], ["Si", 0.6667, 1.0, 0.1117], ["Si", 0.8333, 0.3333, 0.1117], ["Si", 0.0, 0.6667, 0.1117], ["Si", 0.0, 0.1667, 0.1117], ["C", 0.1667, 0.6667, 0.1257], ["C", 0.3333, 0.0, 0.1257], ["C", 0.1667, 0.1667, 0.1257], ["C", 0.3333, 0.5, 0.1257], ["C", 0.5, 0.8333, 0.1257], ["C", 0.5, 0.3333, 0.1257], ["C", 0.6667, 0.6667, 0.1257], ["C", 0.8333, 0.0, 0.1257], ["C", 0.6667, 0.1667, 0.1257], ["C", 0.8333, 0.5, 0.1257], ["C", 0.0, 0.8333, 0.1257], ["C", 0.0, 0.3333, 0.1257], ["Si", 0.1667, 0.6667, 0.1676], ["Si", 0.3333, 0.0, 0.1676], ["Si", 0.1667, 0.1667, 0.1676], ["Si", 0.3333, 0.5, 0.1676], ["Si", 0.5, 0.8333, 0.1676], ["Si", 0.5, 0.3333, 0.1676], ["Si", 0.6667, 0.6667, 0.1676], ["Si", 0.8333, 0.0, 0.1676], ["Si", 0.6667, 0.1667, 0.1676], ["Si", 0.8333, 0.5, 0.1676], ["Si", 0.0, 0.8333, 0.1676], ["Si", 0.0, 0.3333, 0.1676], ["C", 1.0, 0.5, 0.1814], ["C", 0.1667, 0.8333, 0.1814], ["C", 0.0, 0.0, 0.1814], ["C", 0.1667, 0.3333, 0.1814], ["C", 0.3333, 0.6667, 0.1814], ["C", 0.3333, 0.1667, 0.1814], ["C", 0.5, 0.5, 0.1814], ["C", 0.6667, 0.8333, 0.1814], ["C", 0.5, 1.0, 0.1814], ["C", 0.6667, 0.3333, 0.1814], ["C", 0.8333, 0.6667, 0.1814], ["C", 0.8333, 0.1667, 0.1814], ["Si", 1.0, 0.5, 0.2234], ["Si", 0.1667, 0.8333, 0.2234], ["Si", 0.0, 0.0, 0.2234], ["Si", 0.1667, 0.3333, 0.2234], ["Si", 0.3333, 0.6667, 0.2234], ["Si", 0.3333, 0.1667, 0.2234], ["Si", 0.5, 0.5, 0.2234], ["Si", 0.6667, 0.8333, 0.2234], ["Si", 0.5, 1.0, 0.2234], ["Si", 0.6667, 0.3333, 0.2234], ["Si", 0.8333, 0.6667, 0.2234], ["Si", 0.8333, 0.1667, 0.2234], ["C", 0.1667, 0.6667, 0.2374], ["C", 0.3333, 0.0, 0.2374], ["C", 0.1667, 0.1667, 0.2374], ["C", 0.3333, 0.5, 0.2374], ["C", 0.5, 0.8333, 0.2374], ["C", 0.5, 0.3333, 0.2374], ["C", 0.6667, 0.6667, 0.2374], ["C", 0.8333, 0.0, 0.2374], ["C", 0.6667, 0.1667, 0.2374], ["C", 0.8333, 0.5, 0.2374], ["C", 0.0, 0.8333, 0.2374], ["C", 0.0, 0.3333, 0.2374], ["H", 0.1667, 0.6667, 0.2611], ["H", 0.3333, 0.0, 0.2611], ["H", 0.1667, 0.1667, 0.2611], ["H", 0.3333, 0.5, 0.2611], ["H", 0.5, 0.8333, 0.2611], ["H", 0.5, 0.3333, 0.2611], ["H", 0.6667, 0.6667, 0.2611], ["H", 0.8333, 0.0, 0.2611], ["H", 0.6667, 0.1667, 0.2611], ["H", 0.8333, 0.5, 0.2611], ["H", 0.0, 0.8333, 0.2611], ["H", 0.0, 0.3333, 0.2611], ["O", 0.3424, 0.4989, 0.84], ["Ge", 0.8245, 0.0005, 0.9452], ["O", 0.2035, 0.8307, 0.7548], ["O", 0.0572, 0.9903, 0.8637], ["Al", 0.1605, 0.9211, 0.8864], ["Ge", 0.1629, 0.3382, 0.8254], ["O", 0.6317, 0.9976, 0.8097], ["N", 0.2956, 0.9254, 0.8582], ["O", 0.371, 0.7033, 0.8772], ["O", 0.0104, 0.5068, 0.6438], ["N", 0.4253, 0.1226, 0.8035], ["Ge", 0.6416, 0.4471, 0.7851], ["O", 0.3882, 0.3007, 0.697], ["Al", 0.4051, 0.5374, 0.7774], ["Al", 0.0427, 0.4013, 0.7729], ["N", 0.3145, 0.7868, 0.8105], ["O", 0.6867, 0.3327, 0.6423], ["O", 0.526, 0.4904, 0.8726], ["Ge", 0.3434, 0.0205, 0.9478], ["N", 0.3144, 0.1652, 0.9613], ["Ge", 0.2978, 0.9475, 0.817], ["O", 0.9173, 0.2439, 0.7536], ["N", 0.6457, 0.7894, 0.8553], ["O", 0.0988, 0.5956, 0.8561], ["O", 0.5318, 0.2344, 0.8685], ["Ge", 0.7234, 0.2175, 0.6695], ["O", 0.5595, 0.7314, 0.9187], ["Ge", 0.1463, 0.15, 0.9442], ["Al", 0.5226, 0.8451, 0.7822], ["Al", 0.1944, 0.689, 0.7755], ["Al", 0.3493, 0.0084, 0.6631], ["O", 0.9647, 0.0002, 0.6457], ["O", 0.1075, 0.934, 0.7033], ["N", 0.8671, 0.6742, 0.9614], ["O", 0.042, 0.7422, 0.903], ["N", 0.8538, 0.1739, 0.9594], ["O", 0.1166, 0.9009, 0.8083], ["Ge", 0.5163, 0.4262, 0.7223], ["Ge", 0.5609, 0.8199, 0.8877], ["Al", 0.9815, 0.0989, 0.8838], ["N", 0.7783, 0.8227, 0.6968], ["N", 0.4578, 0.7928, 0.71], ["O", 0.8135, 0.1493, 0.6441], ["Ge", 0.5278, 0.9865, 0.7187], ["Ge", 0.6425, 0.4158, 0.8613], ["Al", 0.0118, 0.8296, 0.9401], ["N", 0.7057, 0.0707, 0.6982], ["O", 0.7573, 0.6277, 0.772], ["O", 0.8802, 0.0975, 0.8527], ["O", 0.8291, 0.9693, 0.9074], ["O", 0.9694, 0.1046, 0.702], ["N", 0.6677, 0.492, 0.6943], ["O", 0.1539, 0.3475, 0.6456], ["O", 0.6689, 0.8361, 0.7562], ["Ge", 0.7113, 0.6527, 0.674], ["Ge", 0.8799, 0.1934, 0.7173], ["N", 0.7257, 0.3342, 0.7974], ["O", 0.3313, 0.6875, 0.6413], ["Ge", 0.5482, 0.611, 0.8377], ["O", 0.3632, 0.9848, 0.7039], ["O", 0.1755, 0.8577, 0.9624], ["O", 0.6468, 0.517, 0.8259], ["O", 0.58, 0.3514, 0.7502], ["Ge", 0.2741, 0.7382, 0.8506], ["Ge", 0.8184, 0.4971, 0.9473], ["O", 0.4856, 0.0083, 0.9638], ["Al", 0.3224, 0.4357, 0.8788], ["Ge", 0.525, 0.3389, 0.669], ["Ge", 0.5943, 0.1415, 0.7882], ["Al", 0.812, 0.9821, 0.6661], ["O", 0.8279, 0.6789, 0.6446], ["O", 0.3137, 0.453, 0.9154], ["O", 0.4984, 0.0061, 0.6446], ["O", 0.0196, 0.5475, 0.7922], ["O", 0.6713, 0.3478, 0.9641], ["O", 0.1167, 0.9955, 0.9178], ["Ge", 0.7441, 0.9549, 0.8336], ["Ge", 0.8961, 0.4324, 0.8208], ["O", 0.2139, 0.421, 0.7878], ["Ge", 0.0378, 0.9928, 0.8242], ["O", 0.1327, 0.5377, 0.7457], ["O", 0.3342, 0.6529, 0.9628], ["O", 0.1541, 0.3198, 0.9647], ["O", 0.5315, 0.6339, 0.6822], ["Al", 0.3042, 0.6055, 0.7286], ["O", 0.1526, 0.2847, 0.8638], ["N", 0.8349, 0.4667, 0.8561], ["O", 0.4419, 0.3941, 0.7899], ["O", 0.5021, 0.516, 0.9639], ["O", 0.9745, 0.4739, 0.9629], ["O", 0.3702, 0.1727, 0.6453], ["O", 0.2396, 0.5502, 0.6909], ["O", 0.3506, 0.0027, 0.91], ["Al", 0.0159, 0.3349, 0.9387], ["O", 0.1702, 0.1764, 0.8108], ["O", 0.6814, 0.858, 0.9651], ["O", 0.5914, 0.9957, 0.8829], ["N", 0.9872, 0.9901, 0.9627], ["O", 0.3687, 0.6924, 0.765], ["O", 0.0134, 0.4332, 0.9076], ["Al", 0.5977, 0.7379, 0.7209], ["O", 0.9182, 0.332, 0.6897], ["Ge", 0.9529, 0.9352, 0.7142], ["Al", 0.4707, 0.057, 0.8791], ["Al", 0.4264, 0.5894, 0.9394], ["O", 0.5212, 0.471, 0.6424], ["O", 0.2647, 0.1274, 0.7508], ["Al", 0.0869, 0.4363, 0.6676], ["Ge", 0.2321, 0.9717, 0.7325], ["O", 0.0631, 0.209, 0.9172], ["O", 0.9555, 0.9119, 0.7525], ["O", 0.5371, 0.6804, 0.8013], ["O", 0.9861, 0.3227, 0.8152], ["O", 0.6649, 0.8488, 0.6437], ["O", 0.1972, 0.8685, 0.6452], ["Al", 0.3259, 0.2031, 0.7855], ["Ge", 0.4096, 0.6932, 0.6743], ["N", 0.4568, 0.5494, 0.7374], ["Ge", 0.8027, 0.81, 0.7749], ["Ge", 0.9673, 0.5457, 0.8879], ["O", 0.5715, 0.2096, 0.6868], ["N", 0.5432, 0.0094, 0.7583], ["O", 0.7942, 0.4869, 0.9094], ["N", 0.8575, 0.9134, 0.8091]]}, "structure_after_r2scan": {"lattice_angstrom": [[9.228, 5.328, 0.0], [-9.228, 5.328, 0.0], [0.0, 0.0, 45.085]], "sites_fractional": [["Si", 0.004, 0.5027, 0.6088], ["Si", 0.1719, 0.8373, 0.6099], ["Si", 0.9993, 0.0001, 0.6089], ["Si", 0.1648, 0.3344, 0.6092], ["Si", 0.3365, 0.6697, 0.6058], ["Si", 0.334, 0.1662, 0.6064], ["Si", 0.4993, 0.4919, 0.6065], ["Si", 0.668, 0.8357, 0.6081], ["Si", 0.5001, 0.9996, 0.6061], ["Si", 0.6719, 0.332, 0.606], ["Si", 0.8309, 0.6663, 0.609], ["Si", 0.8323, 0.165, 0.6065], ["C", 0.1687, 0.6696, 0.5941], ["C", 0.3344, 0.0004, 0.5932], ["C", 0.167, 0.1676, 0.5948], ["C", 0.3341, 0.4993, 0.5944], ["C", 0.503, 0.8353, 0.5932], ["C", 0.5026, 0.3293, 0.5926], ["C", 0.6648, 0.6659, 0.5947], ["C", 0.8343, 0.0001, 0.5934], ["C", 0.6674, 0.1645, 0.5928], ["C", 0.836, 0.5026, 0.5945], ["C", 0.001, 0.8328, 0.5958], ["C", 0.9985, 0.3328, 0.5941], ["Si", 0.1665, 0.6675, 0.5523], ["Si", 0.3332, 0.9997, 0.5517], ["Si", 0.1662, 0.1668, 0.5525], ["Si", 0.3331, 0.4995, 0.5522], ["Si", 0.5008, 0.8339, 0.5516], ["Si", 0.5004, 0.3323, 0.5514], ["Si", 0.6664, 0.6668, 0.5524], ["Si", 0.8335, 1.0, 0.5519], ["Si", 0.6667, 0.1661, 0.5513], ["Si", 0.8342, 0.501, 0.5523], ["Si", 0.0004, 0.833, 0.553], ["Si", 0.9996, 0.333, 0.5523], ["C", 0.1667, 0.5, 0.5381], ["C", 0.3333, 0.8333, 0.5381], ["C", 0.1667, 1.0, 0.5381], ["C", 0.3333, 0.3333, 0.5381], ["C", 0.5, 0.6667, 0.5381], ["C", 0.5, 0.1667, 0.5381], ["C", 0.6667, 0.5, 0.5381], ["C", 0.8333, 0.8333, 0.5381], ["C", 0.6667, 1.0, 0.5381], ["C", 0.8333, 0.3333, 0.5381], ["C", 0.0, 0.6667, 0.5381], ["C", 0.0, 0.1667, 0.5381], ["Si", 0.1667, 0.5, 0.4961], ["Si", 0.3333, 0.8333, 0.4961], ["Si", 0.1667, 1.0, 0.4961], ["Si", 0.3333, 0.3333, 0.4961], ["Si", 0.5, 0.6667, 0.4961], ["Si", 0.5, 0.1667, 0.4961], ["Si", 0.6667, 0.5, 0.4961], ["Si", 0.8333, 0.8333, 0.4961], ["Si", 0.6667, 1.0, 0.4961], ["Si", 0.8333, 0.3333, 0.4961], ["Si", 0.0, 0.6667, 0.4961], ["Si", 0.0, 0.1667, 0.4961], ["C", 0.1667, 0.6667, 0.4821], ["C", 0.3333, 0.0, 0.4821], ["C", 0.1667, 0.1667, 0.4821], ["C", 0.3333, 0.5, 0.4821], ["C", 0.5, 0.8333, 0.4821], ["C", 0.5, 0.3333, 0.4821], ["C", 0.6667, 0.6667, 0.4821], ["C", 0.8333, 0.0, 0.4821], ["C", 0.6667, 0.1667, 0.4821], ["C", 0.8333, 0.5, 0.4821], ["C", 0.0, 0.8333, 0.4821], ["C", 0.0, 0.3333, 0.4821], ["Si", 0.1667, 0.6667, 0.4403], ["Si", 0.3333, 0.0, 0.4403], ["Si", 0.1667, 0.1667, 0.4403], ["Si", 0.3333, 0.5, 0.4403], ["Si", 0.5, 0.8333, 0.4403], ["Si", 0.5, 0.3333, 0.4403], ["Si", 0.6667, 0.6667, 0.4403], ["Si", 0.8333, 0.0, 0.4403], ["Si", 0.6667, 0.1667, 0.4403], ["Si", 0.8333, 0.5, 0.4403], ["Si", 0.0, 0.8333, 0.4403], ["Si", 0.0, 0.3333, 0.4403], ["C", 1.0, 0.5, 0.4265], ["C", 0.1667, 0.8333, 0.4265], ["C", 0.0, 0.0, 0.4265], ["C", 0.1667, 0.3333, 0.4265], ["C", 0.3333, 0.6667, 0.4265], ["C", 0.3333, 0.1667, 0.4265], ["C", 0.5, 0.5, 0.4265], ["C", 0.6667, 0.8333, 0.4265], ["C", 0.5, 1.0, 0.4265], ["C", 0.6667, 0.3333, 0.4265], ["C", 0.8333, 0.6667, 0.4265], ["C", 0.8333, 0.1667, 0.4265], ["Si", 1.0, 0.5, 0.3844], ["Si", 0.1667, 0.8333, 0.3844], ["Si", 0.0, 0.0, 0.3844], ["Si", 0.1667, 0.3333, 0.3844], ["Si", 0.3333, 0.6667, 0.3844], ["Si", 0.3333, 0.1667, 0.3844], ["Si", 0.5, 0.5, 0.3844], ["Si", 0.6667, 0.8333, 0.3844], ["Si", 0.5, 1.0, 0.3844], ["Si", 0.6667, 0.3333, 0.3844], ["Si", 0.8333, 0.6667, 0.3844], ["Si", 0.8333, 0.1667, 0.3844], ["C", 0.1667, 0.6667, 0.3705], ["C", 0.3333, 0.0, 0.3705], ["C", 0.1667, 0.1667, 0.3705], ["C", 0.3333, 0.5, 0.3705], ["C", 0.5, 0.8333, 0.3705], ["C", 0.5, 0.3333, 0.3705], ["C", 0.6667, 0.6667, 0.3705], ["C", 0.8333, 0.0, 0.3705], ["C", 0.6667, 0.1667, 0.3705], ["C", 0.8333, 0.5, 0.3705], ["C", 0.0, 0.8333, 0.3705], ["C", 0.0, 0.3333, 0.3705], ["H", 0.1667, 0.6667, 0.3467], ["H", 0.3333, 0.0, 0.3467], ["H", 0.1667, 0.1667, 0.3467], ["H", 0.3333, 0.5, 0.3467], ["H", 0.5, 0.8333, 0.3467], ["H", 0.5, 0.3333, 0.3467], ["H", 0.6667, 0.6667, 0.3467], ["H", 0.8333, 0.0, 0.3467], ["H", 0.6667, 0.1667, 0.3467], ["H", 0.8333, 0.5, 0.3467], ["H", 0.0, 0.8333, 0.3467], ["H", 0.0, 0.3333, 0.3467], ["Si", 0.9949, 0.4954, 0.0001], ["Si", 0.1655, 0.8335, 0.0008], ["Si", 0.9944, 0.9967, 0.0017], ["Si", 0.1646, 0.3325, 0.0015], ["Si", 0.3322, 0.6617, 0.9983], ["Si", 0.3298, 0.1696, 0.0004], ["Si", 0.4997, 0.5015, 0.9996], ["Si", 0.6667, 0.8353, 0.001], ["Si", 0.4982, 0.9994, 0.0005], ["Si", 0.6633, 0.3322, 0.0007], ["Si", 0.8352, 0.6676, 0.9996], ["Si", 0.8338, 0.1667, 0.9979], ["C", 0.1645, 0.6651, 0.0121], ["C", 0.3317, 0.0011, 0.014], ["C", 0.1634, 0.1654, 0.0145], ["C", 0.3317, 0.4981, 0.0144], ["C", 0.4967, 0.8316, 0.0134], ["C", 0.4977, 0.3331, 0.0138], ["C", 0.6681, 0.6678, 0.0136], ["C", 0.8318, 0.0017, 0.0149], ["C", 0.6662, 0.1659, 0.0131], ["C", 0.8313, 0.4991, 0.0142], ["C", 1.0, 0.8329, 0.0145], ["C", 0.9981, 0.333, 0.014], ["Si", 0.1663, 0.666, 0.0552], ["Si", 0.333, 0.0004, 0.0559], ["Si", 0.1663, 0.1666, 0.0562], ["Si", 0.3331, 0.4998, 0.0558], ["Si", 0.4992, 0.8327, 0.0555], ["Si", 0.4994, 0.3332, 0.0557], ["Si", 0.6671, 0.6668, 0.0555], ["Si", 0.8331, 0.0008, 0.0561], ["Si", 0.6671, 0.1663, 0.0554], ["Si", 0.8329, 0.4999, 0.0559], ["Si", 0.9997, 0.8329, 0.0562], ["Si", 0.9992, 0.333, 0.0558], ["C", 0.1667, 0.5, 0.0697], ["C", 0.3333, 0.8333, 0.0697], ["C", 0.1667, 1.0, 0.0697], ["C", 0.3333, 0.3333, 0.0697], ["C", 0.5, 0.6667, 0.0697], ["C", 0.5, 0.1667, 0.0697], ["C", 0.6667, 0.5, 0.0697], ["C", 0.8333, 0.8333, 0.0697], ["C", 0.6667, 1.0, 0.0697], ["C", 0.8333, 0.3333, 0.0697], ["C", 0.0, 0.6667, 0.0697], ["C", 0.0, 0.1667, 0.0697], ["Si", 0.1667, 0.5, 0.1117], ["Si", 0.3333, 0.8333, 0.1117], ["Si", 0.1667, 1.0, 0.1117], ["Si", 0.3333, 0.3333, 0.1117], ["Si", 0.5, 0.6667, 0.1117], ["Si", 0.5, 0.1667, 0.1117], ["Si", 0.6667, 0.5, 0.1117], ["Si", 0.8333, 0.8333, 0.1117], ["Si", 0.6667, 1.0, 0.1117], ["Si", 0.8333, 0.3333, 0.1117], ["Si", 0.0, 0.6667, 0.1117], ["Si", 0.0, 0.1667, 0.1117], ["C", 0.1667, 0.6667, 0.1257], ["C", 0.3333, 0.0, 0.1257], ["C", 0.1667, 0.1667, 0.1257], ["C", 0.3333, 0.5, 0.1257], ["C", 0.5, 0.8333, 0.1257], ["C", 0.5, 0.3333, 0.1257], ["C", 0.6667, 0.6667, 0.1257], ["C", 0.8333, 0.0, 0.1257], ["C", 0.6667, 0.1667, 0.1257], ["C", 0.8333, 0.5, 0.1257], ["C", 0.0, 0.8333, 0.1257], ["C", 0.0, 0.3333, 0.1257], ["Si", 0.1667, 0.6667, 0.1676], ["Si", 0.3333, 0.0, 0.1676], ["Si", 0.1667, 0.1667, 0.1676], ["Si", 0.3333, 0.5, 0.1676], ["Si", 0.5, 0.8333, 0.1676], ["Si", 0.5, 0.3333, 0.1676], ["Si", 0.6667, 0.6667, 0.1676], ["Si", 0.8333, 0.0, 0.1676], ["Si", 0.6667, 0.1667, 0.1676], ["Si", 0.8333, 0.5, 0.1676], ["Si", 0.0, 0.8333, 0.1676], ["Si", 0.0, 0.3333, 0.1676], ["C", 1.0, 0.5, 0.1814], ["C", 0.1667, 0.8333, 0.1814], ["C", 0.0, 0.0, 0.1814], ["C", 0.1667, 0.3333, 0.1814], ["C", 0.3333, 0.6667, 0.1814], ["C", 0.3333, 0.1667, 0.1814], ["C", 0.5, 0.5, 0.1814], ["C", 0.6667, 0.8333, 0.1814], ["C", 0.5, 1.0, 0.1814], ["C", 0.6667, 0.3333, 0.1814], ["C", 0.8333, 0.6667, 0.1814], ["C", 0.8333, 0.1667, 0.1814], ["Si", 1.0, 0.5, 0.2234], ["Si", 0.1667, 0.8333, 0.2234], ["Si", 0.0, 0.0, 0.2234], ["Si", 0.1667, 0.3333, 0.2234], ["Si", 0.3333, 0.6667, 0.2234], ["Si", 0.3333, 0.1667, 0.2234], ["Si", 0.5, 0.5, 0.2234], ["Si", 0.6667, 0.8333, 0.2234], ["Si", 0.5, 1.0, 0.2234], ["Si", 0.6667, 0.3333, 0.2234], ["Si", 0.8333, 0.6667, 0.2234], ["Si", 0.8333, 0.1667, 0.2234], ["C", 0.1667, 0.6667, 0.2374], ["C", 0.3333, 0.0, 0.2374], ["C", 0.1667, 0.1667, 0.2374], ["C", 0.3333, 0.5, 0.2374], ["C", 0.5, 0.8333, 0.2374], ["C", 0.5, 0.3333, 0.2374], ["C", 0.6667, 0.6667, 0.2374], ["C", 0.8333, 0.0, 0.2374], ["C", 0.6667, 0.1667, 0.2374], ["C", 0.8333, 0.5, 0.2374], ["C", 0.0, 0.8333, 0.2374], ["C", 0.0, 0.3333, 0.2374], ["H", 0.1667, 0.6667, 0.2611], ["H", 0.3333, 0.0, 0.2611], ["H", 0.1667, 0.1667, 0.2611], ["H", 0.3333, 0.5, 0.2611], ["H", 0.5, 0.8333, 0.2611], ["H", 0.5, 0.3333, 0.2611], ["H", 0.6667, 0.6667, 0.2611], ["H", 0.8333, 0.0, 0.2611], ["H", 0.6667, 0.1667, 0.2611], ["H", 0.8333, 0.5, 0.2611], ["H", 0.0, 0.8333, 0.2611], ["H", 0.0, 0.3333, 0.2611], ["O", 0.3336, 0.4783, 0.8408], ["Ge", 0.8224, 0.9941, 0.9457], ["O", 0.1829, 0.805, 0.7557], ["O", 0.0527, 0.9754, 0.8643], ["Al", 0.1549, 0.9061, 0.8872], ["Ge", 0.1535, 0.32, 0.826], ["O", 0.6231, 0.9771, 0.8112], ["N", 0.2869, 0.9056, 0.8587], ["O", 0.3607, 0.6819, 0.8778], ["O", 0.0174, 0.5058, 0.6442], ["N", 0.4175, 0.1038, 0.805], ["Ge", 0.6339, 0.4295, 0.7853], ["O", 0.3543, 0.2907, 0.6985], ["Al", 0.395, 0.5184, 0.778], ["Al", 0.0324, 0.3786, 0.7725], ["N", 0.306, 0.7667, 0.8108], ["O", 0.6811, 0.3193, 0.6425], ["O", 0.5176, 0.4703, 0.8729], ["Ge", 0.3394, 0.0131, 0.948], ["N", 0.311, 0.1581, 0.9611], ["Ge", 0.2881, 0.9272, 0.8176], ["O", 0.9067, 0.2207, 0.7532], ["N", 0.6351, 0.7684, 0.856], ["O", 0.0883, 0.5797, 0.8558], ["O", 0.5247, 0.2157, 0.8686], ["Ge", 0.656, 0.1668, 0.6643], ["O", 0.5537, 0.7157, 0.9193], ["Ge", 0.1448, 0.1457, 0.9445], ["Al", 0.5108, 0.8236, 0.784], ["Al", 0.1844, 0.6662, 0.7757], ["Al", 0.3415, 0.0109, 0.665], ["O", 0.9804, 0.0032, 0.6444], ["O", 0.1025, 0.9311, 0.7042], ["N", 0.8639, 0.6684, 0.9615], ["O", 0.036, 0.7279, 0.9029], ["N", 0.8502, 0.1669, 0.9594], ["O", 0.1076, 0.8821, 0.809], ["Ge", 0.4997, 0.4039, 0.723], ["Ge", 0.5507, 0.7998, 0.8882], ["Al", 0.9771, 0.0842, 0.8847], ["N", 0.7702, 0.7764, 0.7021], ["N", 0.4635, 0.7841, 0.711], ["O", 0.8076, 0.1456, 0.6445], ["Ge", 0.5166, 0.9715, 0.7212], ["Ge", 0.6349, 0.3973, 0.8616], ["Al", 0.0077, 0.8248, 0.9411], ["N", 0.6835, 0.093, 0.6999], ["O", 0.751, 0.6115, 0.7726], ["O", 0.8739, 0.0782, 0.8533], ["O", 0.8243, 0.9579, 0.9081], ["O", 0.9208, 0.0637, 0.6997], ["N", 0.6366, 0.4528, 0.6926], ["O", 0.1573, 0.3436, 0.6448], ["O", 0.6595, 0.818, 0.758], ["Ge", 0.7046, 0.6271, 0.6758], ["Ge", 0.8689, 0.1919, 0.7158], ["N", 0.7163, 0.3159, 0.7981], ["O", 0.3437, 0.6929, 0.6417], ["Ge", 0.5385, 0.5909, 0.8382], ["O", 0.3468, 0.9547, 0.7062], ["O", 0.1724, 0.8517, 0.9626], ["O", 0.6376, 0.4981, 0.8262], ["O", 0.5723, 0.3347, 0.7502], ["Ge", 0.2657, 0.7191, 0.8511], ["Ge", 0.815, 0.4916, 0.9478], ["O", 0.4825, 0.003, 0.9639], ["Al", 0.3138, 0.4163, 0.8795], ["Ge", 0.4771, 0.322, 0.6683], ["Ge", 0.5866, 0.1219, 0.79], ["Al", 0.8334, 0.9983, 0.6618], ["O", 0.8186, 0.6658, 0.6454], ["O", 0.311, 0.4363, 0.9161], ["O", 0.5024, 0.0094, 0.6439], ["O", 0.0101, 0.5258, 0.7922], ["O", 0.6679, 0.3429, 0.9643], ["O", 0.1128, 0.9856, 0.9179], ["Ge", 0.736, 0.9349, 0.8349], ["Ge", 0.889, 0.4144, 0.8213], ["O", 0.2043, 0.4018, 0.7885], ["Ge", 0.0297, 0.9747, 0.8251], ["O", 0.1274, 0.5173, 0.7461], ["O", 0.3306, 0.644, 0.9629], ["O", 0.1499, 0.3135, 0.9647], ["O", 0.5313, 0.625, 0.6822], ["Al", 0.2991, 0.5891, 0.7288], ["O", 0.1433, 0.2673, 0.8645], ["N", 0.8262, 0.4473, 0.8565], ["O", 0.4341, 0.3757, 0.7901], ["O", 0.4989, 0.5069, 0.9644], ["O", 0.9695, 0.4669, 0.9629], ["O", 0.3423, 0.164, 0.6435], ["O", 0.2449, 0.5474, 0.6907], ["O", 0.3444, 0.9885, 0.9103], ["Al", 0.0097, 0.3261, 0.9391], ["O", 0.1616, 0.1581, 0.8115], ["O", 0.6782, 0.8528, 0.9652], ["O", 0.5815, 0.975, 0.8823], ["N", 0.9857, 0.9851, 0.9628], ["O", 0.3605, 0.6749, 0.7653], ["O", 0.012, 0.4233, 0.9075], ["Al", 0.5939, 0.719, 0.7224], ["O", 0.9547, 0.3371, 0.6931], ["Ge", 0.9394, 0.9144, 0.7151], ["Al", 0.4624, 0.0386, 0.8793], ["Al", 0.4197, 0.5751, 0.9401], ["O", 0.5001, 0.4604, 0.6419], ["O", 0.2606, 0.1078, 0.7525], ["Al", 0.0915, 0.4306, 0.6677], ["Ge", 0.2192, 0.95, 0.734], ["O", 0.0565, 0.1979, 0.9174], ["O", 0.9506, 0.906, 0.7537], ["O", 0.5245, 0.6601, 0.8022], ["O", 0.9762, 0.3027, 0.8158], ["O", 0.6764, 0.8541, 0.6445], ["O", 0.2019, 0.8663, 0.6454], ["Al", 0.3184, 0.1844, 0.787], ["Ge", 0.4131, 0.6878, 0.6751], ["N", 0.4495, 0.5327, 0.7382], ["Ge", 0.7969, 0.7949, 0.7757], ["Ge", 0.9605, 0.5325, 0.8882], ["O", 0.5037, 0.1732, 0.6813], ["N", 0.5301, 0.9876, 0.7607], ["O", 0.7898, 0.4754, 0.9099], ["N", 0.8485, 0.8922, 0.8105]]}, "definitions": "The barrier for holes is the channel's valence edge less the insulator's, and that for electrons is the insulator's conduction edge less the channel's. By our own rule, the glass's valence edge passes over one filled level for every 20 anions, which in oxides usually puts it 0.2 to 0.7 eV under the highest, and with nitrogen can put it further. Its conduction edge passes over up to as many empty levels that are spread over fewer than ten atoms.", "run_times": ["r²SCAN and HSE06 on the channel's crystal (8 atoms): 8 s on 16 vCPUs (Intel Xeon).", "melt, quench and vibrations of the glass with PET-MAD, 6 runs (119 atoms): 2,184 to 2,567 s each on 4 vCPUs (AMD EPYC).", "r²SCAN relaxation of the glass in the DFT code, 6 runs (119 atoms): 237 to 521 s each on 16 vCPUs (Intel Xeon).", "levels of the glass in the DFT code, once with HSE06 and twice with dielectric-dependent PBE0, 6 runs (119 atoms): 256 to 928 s each on 16 vCPUs (AMD EPYC, Intel Xeon).", "melt and quench of the insulator on the channel with PET-MAD, 10 runs (292 atoms): 1,100 to 2,291 s each on 16 vCPUs (AMD EPYC).", "r²SCAN relaxation of the stack in the DFT code, 10 runs (388 atoms): 215 to 598 s each on 16 vCPUs (AMD EPYC, Intel Xeon)."]}